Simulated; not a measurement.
{"formula": "La2Ru3Al", "space_group": "P6_3/mmc", "property": "relaxed structure and formation energy", "method": {"name": "r²SCAN", "program": "dft", "known_error": "On alloys and other crystals with few anions or none in our tests, it missed measured formation enthalpies by 0.05 eV per atom and volumes by 1.5% on average. Its competing phases and elements may have used any of our builds. Put on one zero, their energies agreed within 0.13 meV per atom in nine of ten, but about one magnetic run in fifty ended in another state."}, "notes": ["A learned potential took the relaxation's first steps, and DFT finished it. No distortion of lower symmetry was looked for, except any that an order of spins or orbitals brings, so the crystal may be unstable against one.", "The hull is built from a list of measured and predicted phases of these elements, in the same method. Most of those were relaxed by a learned potential and then loosely by DFT, which in a few left the potential's cell as it was.", "In our tests the cohesive energies of 22 transition metals missed by 0.4 eV per atom on average, and a compound carries its elements' errors in proportion.", "The states at the Fermi level are averaged over about 0.1 eV.", "The formation energy is relative to double hcp La, hcp Ru and fcc Al.", "Our list of phases has no other structure of this formula, so none was compared.", "The calculation leaves out spin–orbit coupling, which is strong on Ru, and can change or remove the moments, and with them the order and any gap.", "r²SCAN can give a metal moments that are too large, or that the real one lacks, and can choose the wrong order."], "caution": "Some of these results are doubtful; see the notes after them.", "values": {"formation_energy_eV_per_atom": -0.307, "energy_above_hull_meV_per_atom": 93, "cohesive_energy_eV_per_atom": 5.36, "band_gap_eV": 0.0, "states_at_fermi_level_per_eV_per_atom": 0.73, "unenhanced_sommerfeld_coefficient_mJ_per_K2_per_mol_of_atoms": 1.71, "density_g_per_cm3": 8.73, "volume_Å3_per_atom": 19.27, "magnetic_order": "ferromagnetic", "kind_of_order_is_decided_in_this_method": false, "net_moment_μB_per_formula_unit": 2.0, "dimensions_of_bonding": 3, "is_polar": false, "nearest_neighbours_Å": {"Ru–Al": 2.7, "La–La": 3.11}, "neighbours": {"La": "4 La (1 at 3.11 and 3 at 3.43 Å), 9 Ru (6 at 3.18 and 3 at 3.20 Å) and 3 Al at 3.27 Å", "Ru": "2 Al at 2.70 Å, 4 Ru (2 at 2.77 and 2 at 2.79 Å) and 6 La (4 at 3.18 and 2 at 3.20 Å) [icosahedron]", "Al": "6 Ru at 2.70 Å and 6 La at 3.27 Å [icosahedron]"}, "lowest_mixture_of_other_formulas": [{"formula": "LaRu", "space_group": "P6_3/mmc", "share_of_atoms": 0.667, "formation_energy_eV_per_atom": -0.244, "structure_is_from": "OQMD"}, {"formula": "RuAl", "space_group": "Pm-3m", "share_of_atoms": 0.333, "formation_energy_eV_per_atom": -0.712, "structure_is_from": "the Materials Project"}], "energy_above_that_mixture_meV_per_atom": 93}, "structure": {"cell": {"a": 5.557, "c": 8.646}, "sites": [["La", "4f", "1/3", "2/3", 0.0703], ["Ru", "6h", 0.8326, 0.6652, 0.25], ["Al", "2a", 0, 0, 0]], "relaxed_in": "r²SCAN", "before_relaxation": {"source": "a calculated one from the Open Quantum Materials Database", "space_group": "P6_3/mmc", "cell": {"a": 5.587, "c": 8.599}, "sites": [["La", "4f", "1/3", "2/3", 0.0699], ["Ru", "6h", 0.8317, 0.6634, 0.25], ["Al", "2a", 0, 0, 0]]}}, "notes_on_the_results": {"notes": ["The magnetic order is undecided, since the lowest states are too close to rank with confidence."]}, "run_times": {"relaxation_and_ground_state": ["The learned potential PET-MAD, first guess at the structure, which DFT may not use (12 atoms): 9 s on 4 vCPUs (Intel Xeon).", "r²SCAN single point, 6 runs (12 atoms): from 11 s (245 k-points, light settings) to 29 s (245 k-points, spin-polarised, light settings) on 4 vCPUs (AMD EPYC), summing to 1.9 min.", "r²SCAN single point, 14 runs (spin-polarised): from 14 s (12 atoms, 245 k-points, light settings) to 42 s (24 atoms, 120 k-points, light settings) on 16 vCPUs (AMD EPYC), summing to 5.6 min.", "r²SCAN relaxation (12 atoms, 245 k-points, spin-polarised, 6 steps): 16 s on 16 vCPUs (AMD EPYC).", "r²SCAN single point with band energies (12 atoms, 486 k-points, bands at 95 k-points, spin-polarised): 30 s on 16 vCPUs (AMD EPYC).", "Together these used 1.8 vCPU-hours."]}}